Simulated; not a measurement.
{"formula": "Ba2Ag3In4Al", "space_group": "P-4m2", "property": "plasma frequency and Fermi velocity", "method": {"name": "r²SCAN", "program": "The DFT code and BoltzTraP2 26.3.1", "known_error": "In our tests on 28 metals, its plasma frequencies missed the measured ones by 13% in the median and were mostly too high, most of all in the magnets Fe and FeSn, at 1.7 and 2.6 times the measured."}, "notes": ["BoltzTraP2 interpolated the bands from 216 irreducible k-points. The sums over the Fermi surface are at 300 K, without spin–orbit coupling. The plasma frequency is Drude's, unscreened. All electrons are taken to have one mean free path λ, which isn't calculated. Correlations that make electrons heavier are left out."], "structure": {"cell": {"a": 4.735, "c": 11.945}, "sites": [["Ba", "2g", 0, 0.5, 0.248], ["Ag", "1a", 0, 0, 0], ["Ag", "2g", 0, 0.5, 0.6351], ["In", "1c", 0.5, 0.5, 0.5], ["In", "1d", 0, 0, 0.5], ["In", "2g", 0, 0.5, 0.8714], ["Al", "1b", 0.5, 0.5, 0]], "relaxed_in": "r²SCAN", "starting_structure": "a calculated one from the Alexandria database"}, "values": {"plasma_frequency_eV": 4.39, "rms_fermi_velocity_1e5_m_per_s": 6.42, "resistivity_times_mean_free_path_1e-16_ohm_m2": 17.0, "lowest_plasma_frequency_eV": 3.29, "highest_plasma_frequency_eV": 4.85, "resistivity_times_mean_free_path_along_best_axis_1e-16_ohm_m2": 13.6, "resistivity_times_mean_free_path_along_worst_axis_1e-16_ohm_m2": 34.2}, "ground_state": {"method": "r²SCAN", "program": "dft", "energy_above_hull_meV_per_atom": 52, "magnetic_order": "none"}, "notes_on_the_results": {"notes": ["The plasma frequency is 4.85 eV in the ab plane and 3.29 along c, with a root mean square of 4.39. On their own k-mesh, these sums have 0.48 states per eV and atom at the Fermi level.", "The resistivity times λ is 13.6 × 10⁻¹⁶ Ω m² in the ab plane and 34.2 along c, with a harmonic mean of 17.0."]}, "run_times": {"this_property": ["r²SCAN single point with band energies (10 atoms, 196 k-points, bands at 40 k-points): 33 s on 4 vCPUs (AMD EPYC).", "r²SCAN single point with band energies, 4 runs (10 atoms, 196 k-points): from 13 s (bands at 90 k-points) to 37 s (bands at 320 k-points) on 16 vCPUs (AMD EPYC), summing to 1.7 min.", "BoltzTraP2, band interpolation and Boltzmann transport, 3 runs (10 atoms, 6 bands): from 5 s (40 irreducible k-points) to 8 s (216 irreducible k-points) on 4 vCPUs (AMD EPYC), summing to 20 s.", "Together these used 31 vCPU-minutes."]}}